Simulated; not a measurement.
{"material": "amorphous As₅S₇₆Se₁₉", "family": "infrared chalcogenide glasses", "design": {"base": "S", "second": "As", "second_percent": 5, "third": "Se", "third_percent": 19, "fourth": null, "fourth_percent": 0}, "nominal_atomic_percent": {"As": 5.0, "S": 76.0, "Se": 19.0}, "method": "One cell of this glass, which learned potentials quenched from the melt and DFT then relaxed. One cell's values scatter about the glass's. The melts were cooled under a load, which was chosen to bring six trial glasses near their measured densities. So fast a quench leaves more disorder than a real glass has, and the composition may really crystallise or unmix. VASP then calculated the cells in r²SCAN+rVV10 at one k-point, without spin. A cell counts as relaxed if no force is over 0.15 eV/Å. A learned potential proposes how the ions follow a strain or a field, and directions in which it slides are pinned. That can leave one cell's modulus a fifth too high. The moduli are Voigt's averages, an upper bound. Neighbours are counted within 0.4 Å of the sum of their covalent radii but not across four-membered rings, and their means are over the atoms. The mean bond length averages each kind of bond's median. The formation energy is from the elements' crystals and molecules, whose runs had their own cutoff and k-meshes, with no correction. The electrons' responses are plain r²SCAN's. The spectrum is of independent electrons on a finer mesh, with the empty bands raised by HSE06's shift. Tauc's line is fitted where α is 100,000 to 400,000 per cm. The index is at 1550 nm, from that spectrum alone. The index leaves out the defects' absorption, below the Tauc gap or under 0.25 eV in r²SCAN. A nearly gapless cell's index can be a fifth from the others'.", "check_against_measurements": {"summary": "Against measurements on chalcogenide films and glasses, this method's mean error, and its root-mean-square error in a change, were: density 3% low and 4% (32 cases, and 1 with no value); Young's modulus 14% low and 20% (32 cases); index 7% high and 11% (18 cases); dielectric constant κ 4% high and 24% (8 cases, and 2 with no value); Tauc gap 22% low and 29% (27 cases). Over amorphous materials of all sorts, they were 1% high and 2% for 50 bond lengths, and 1% high and 13% for 53 coordination numbers. Between like materials the Tauc gap did no better than predicting no change. There were too few cases to judge dielectric constant κ. No formation energy or thermal conductivity was compared.", "properties": {"density": {"bar": "met", "least_change_taken_as_resolved": "10%"}, "Young's modulus": {"bar": "missed, with an error in a change of 20%, against a bar of 13% and 44% for predicting no change", "least_change_taken_as_resolved": "22%"}, "refractive index": {"bar": "missed, with an error in a change of 11%, against a bar of 3.5% and 22% for predicting no change", "least_change_taken_as_resolved": "13%"}, "mean bond length": {"bar": "missed, with an error in a change of 2.7% among films, against a bar of 2% and 22% for predicting no change", "least_change_taken_as_resolved": "4%"}, "mean coordination number": {"bar": "missed, with an error in a change of 13% (15% among films), against a bar of 10% and 69% for predicting no change", "least_change_taken_as_resolved": "17%"}}, "failed": {"Tauc gap, between like materials": "an error in a change of 29%, against a bar of 9% and 24% for predicting no change"}}, "atoms_in_the_cell": {"As": 4, "S": 75, "Se": 19}, "density_g_per_cm3": 2.614, "youngs_modulus_gpa": 11.838, "mean_coordination": 2.041, "mean_bond_length_angstrom": 2.142, "formation_energy_ev_per_atom": 0.08, "bulk_modulus_gpa": 10.487, "shear_modulus_gpa": 4.512, "failures": [], "structure_from_the_learned_potential": {"cubic_cell_side_angstrom": 13.967, "positions_angstrom": {"As": [[9.523, 9.264, 0.946], [3.015, 4.798, 5.892], [8.917, 4.023, 4.294], [8.639, 5.46, 0.63]], "S": [[3.663, 8.119, 6.681], [10.851, 13.233, 4.724], [1.966, 12.85, 6.846], [7.546, 2.302, 4.816], [7.129, 7.315, 3.07], [3.279, 7.012, 3.183], [7.413, 4.86, 12.703], [0.305, 3.269, 7.394], [9.824, 10.675, 13.158], [6.296, 10.319, 12.664], [4.536, 9.52, 13.267], [12.231, 10.535, 3.107], [1.915, 5.904, 4.208], [1.914, 5.736, 0.333], [12.665, 0.39, 1.902], [2.372, 4.7, 11.212], [11.844, 1.038, 4.865], [10.67, 8.765, 10.766], [10.928, 6.47, 2.912], [9.115, 10.549, 7.87], [4.084, 9.13, 8.488], [4.049, 12.778, 9.317], [5.809, 12.09, 9.911], [0.374, 9.159, 7.463], [9.758, 2.771, 11.097], [5.653, 12.08, 6.344], [12.542, 2.979, 0.005], [8.178, 7.966, 13.79], [1.743, 11.767, 12.645], [1.464, 10.718, 10.836], [8.706, 3.225, 9.378], [9.951, 2.887, 2.607], [5.974, 7.24, 10.364], [12.438, 7.562, 0.092], [7.729, 1.547, 8.816], [5.652, 1.813, 13.763], [13.95, 9.388, 11.081], [13.332, 3.348, 1.935], [3.289, 0.695, 4.168], [10.63, 3.827, 5.832], [12.624, 6.338, 7.359], [11.473, 13.71, 10.273], [13.627, 10.904, 1.686], [1.164, 2.563, 1.957], [2.952, 9.535, 5.443], [6.026, 8.599, 8.826], [3.73, 1.401, 0.078], [10.844, 1.929, 6.496], [0.842, 9.279, 5.498], [10.92, 13.19, 8.364], [8.537, 13.724, 1.814], [8.133, 10.519, 2.424], [10.357, 8.098, 4.232], [11.622, 6.016, 12.979], [3.013, 10.842, 2.017], [4.602, 3.939, 4.543], [4.832, 13.504, 3.438], [0.47, 7.121, 7.896], [1.461, 3.097, 5.733], [7.274, 12.127, 1.55], [5.85, 1.696, 9.802], [13.051, 4.535, 12.753], [9.554, 13.961, 0.044], [9.521, 7.118, 5.72], [8.959, 12.49, 8.514], [11.523, 5.95, 9.063], [8.684, 10.616, 5.857], [12.698, 6.888, 2.044], [10.169, 7.473, 9.24], [8.677, 3.087, 1.029], [6.972, 5.443, 2.192], [4.535, 9.699, 1.404], [1.128, 13.7, 12.412], [6.232, 13.442, 4.947], [0.627, 0.373, 1.936]], "Se": [[11.688, 1.953, 10.37], [1.257, 9.376, 1.914], [5.46, 4.065, 13.171], [0.336, 13.665, 8.069], [7.23, 6.966, 5.201], [11.065, 12.356, 13.894], [4.508, 0.851, 8.342], [2.845, 1.013, 11.946], [6.074, 3.233, 6.122], [6.107, 12.467, 12.107], [3.88, 5.762, 1.426], [2.117, 6.668, 12.354], [6.53, 10.145, 5.696], [3.239, 5.186, 9.297], [12.064, 10.313, 10.098], [12.392, 11.66, 5.055], [1.013, 1.807, 8.898], [1.584, 13.347, 4.675], [5.612, 5.246, 9.508]]}}, "structure_relaxed_by_dft": {"cubic_cell_side_angstrom": 13.875, "positions_angstrom": {"As": [[9.435, 9.065, 0.84], [2.839, 4.768, 5.825], [8.802, 4.135, 4.296], [8.586, 5.103, 0.573]], "S": [[3.666, 8.118, 6.75], [11.387, 13.768, 4.062], [2.233, 12.734, 6.922], [7.455, 2.45, 4.935], [7.029, 7.261, 2.828], [3.135, 6.942, 3.077], [7.306, 4.572, 12.565], [0.227, 3.177, 7.432], [9.514, 10.493, 12.952], [6.245, 10.133, 12.658], [4.468, 9.314, 13.205], [12.024, 10.535, 2.863], [1.756, 5.922, 4.15], [1.826, 5.473, 0.259], [12.353, 0.249, 1.919], [2.37, 4.586, 10.998], [12.303, 1.097, 5.448], [10.521, 8.662, 10.623], [10.68, 6.463, 2.856], [9.134, 10.569, 7.732], [4.255, 9.256, 8.439], [4.102, 12.868, 9.468], [5.875, 12.253, 10.023], [0.548, 9.157, 7.433], [9.869, 2.709, 11.019], [5.621, 12.258, 6.345], [12.268, 3.015, 0.08], [8.162, 7.675, 13.617], [1.764, 11.477, 12.511], [1.464, 10.529, 10.674], [8.871, 3.34, 9.331], [9.816, 2.866, 2.693], [6.08, 7.299, 10.306], [12.358, 7.478, 0.092], [7.833, 1.749, 8.641], [5.486, 1.487, 13.565], [13.874, 9.168, 10.865], [13.09, 3.34, 1.982], [3.204, 0.767, 4.133], [10.604, 3.905, 5.753], [12.601, 6.351, 7.181], [11.631, 13.615, 10.119], [13.41, 10.671, 1.354], [0.972, 2.441, 2.06], [3.118, 9.407, 5.343], [6.169, 8.619, 8.743], [3.587, 1.282, 0.208], [10.712, 1.999, 6.403], [0.92, 9.435, 5.492], [10.937, 13.182, 8.241], [8.57, 13.479, 1.891], [8.07, 10.298, 2.375], [10.174, 8.129, 4.169], [11.556, 5.995, 12.797], [2.914, 10.713, 1.993], [4.512, 4.014, 4.543], [4.793, 13.574, 3.4], [0.554, 7.08, 7.704], [1.211, 3.124, 5.656], [7.215, 11.962, 1.616], [6.231, 1.713, 10.056], [12.922, 4.469, 12.675], [9.44, 13.801, 0.049], [9.249, 7.212, 5.641], [8.993, 12.46, 8.492], [11.541, 5.922, 8.896], [8.637, 10.761, 5.745], [12.502, 6.731, 2.025], [10.101, 7.367, 9.074], [8.458, 2.787, 1.166], [6.936, 5.283, 2.15], [4.418, 9.512, 1.411], [0.888, 13.335, 12.574], [6.166, 13.605, 4.93], [0.389, 0.29, 2.05]], "Se": [[11.826, 1.94, 10.31], [1.142, 9.266, 1.931], [5.386, 3.79, 13.119], [0.572, 13.442, 8.172], [6.978, 7.136, 4.977], [10.843, 12.129, 13.559], [4.407, 1.363, 9.048], [2.342, 1.039, 12.142], [5.996, 3.464, 6.19], [6.085, 12.304, 12.267], [3.732, 5.553, 1.414], [2.019, 6.477, 12.215], [6.472, 10.326, 5.636], [3.367, 5.207, 9.177], [11.979, 10.148, 9.973], [12.479, 11.789, 4.581], [1.161, 1.744, 8.857], [1.715, 13.143, 4.794], [5.716, 5.277, 9.503]]}}, "run_times": ["melt and quench on a learned NEP in LAMMPS, and an anneal on PET-MAD-S 1.6, 6 runs (98 to 102 atoms): 824 to 909 s each on 4 vCPUs (Intel Xeon).", "r²SCAN+rVV10 relaxation in VASP, 6 runs (98 to 102 atoms): 722 to 7,312 s each on 16 vCPUs (AMD EPYC).", "r²SCAN response to a field in VASP, 4 runs (98 to 102 atoms): 1,031 to 2,637 s each on 16 vCPUs (AMD EPYC, Intel Xeon).", "r²SCAN+rVV10 force constants in VASP, 4 runs (98 to 102 atoms): 616 to 711 s each on 16 vCPUs (AMD EPYC).", "r²SCAN+rVV10 elastic constants in VASP, 5 runs (98 to 102 atoms): 942 to 2,090 s each on 16 vCPUs (AMD EPYC, Intel Xeon).", "HSE06 levels in VASP, 4 runs (98 to 102 atoms): 188 to 350 s each on 16 vCPUs (AMD EPYC, Intel Xeon).", "r²SCAN optical spectrum in VASP, 4 runs (98 to 102 atoms): 654 to 894 s each on 16 vCPUs (AMD EPYC).", "r²SCAN+rVV10 elastic constants in VASP, with no result: 1,696 s on 16 vCPUs (AMD EPYC)."]}